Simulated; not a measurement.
{"formula": "Ca2MgSi2O7", "space_group": "P-42_1m", "property": "the volume at which its energy is least, and the bulk modulus", "method": {"name": "AFQMC on the volume, starting from the crystal as relaxed in r²SCAN", "program": "Our DFT code; VASP 6.6.1", "by_quantity": ["bulk modulus: AFQMC, under hydrostatic pressure; in a supercell of 24 atoms, carried to the infinite crystal by the RPA", "volume: AFQMC; in a supercell of 24 atoms, carried to the infinite crystal by the RPA"], "in_general": "Auxiliary-field quantum Monte Carlo (AFQMC), without a constraint, in a supercell of up to 168 electrons, carried to the infinite crystal by Hartree–Fock and the random-phase approximation (RPA). It takes three volumes, without vibrations. For twelve simple crystals its volumes lay 0.9% above the measurements in Goldzak et al. (2022) on average, and r²SCAN's 1.2%. Its bulk moduli missed by 2% (at most 8%), and r²SCAN's by 3%. Our DFT code does the random walk, with harder atomic datasets than a ground state's, at their own cutoff. VASP gives Hartree–Fock and the RPA. Our own scripts choose the supercells, extrapolate in the basis and the k-mesh, and add the parts.", "caveats": ["Our DFT code calculated the energy by auxiliary-field quantum Monte Carlo (AFQMC) at 11.49, 12.70 and 14.04 Å³ per atom, in a supercell of 24 atoms at one k-point, with a basis made from PBEsol's orbitals. VASP carried it to the infinite crystal by the random-phase approximation (RPA) on Hartree–Fock orbitals. The cell's shape changes as it does under a slight pressure in r²SCAN. At each volume, r²SCAN relaxed the atoms.", "The errors are judged from the walk's noise, and from our tests on other crystals against measurements and in larger supercells."]}, "notes": ["Our DFT code calculated the energy by auxiliary-field quantum Monte Carlo (AFQMC) at 11.49, 12.70 and 14.04 Å³ per atom, in a supercell of 24 atoms at one k-point, with a basis made from PBEsol's orbitals. VASP carried it to the infinite crystal by the random-phase approximation (RPA) on Hartree–Fock orbitals. The cell's shape changes as it does under a slight pressure in r²SCAN. At each volume, r²SCAN relaxed the atoms.", "The errors are judged from the walk's noise, and from our tests on other crystals against measurements and in larger supercells. The curve's shape is r²SCAN's: the volume takes only its slope from AFQMC, and the bulk modulus its curvature too."], "values": {"volume_by_AFQMC_in_Å³_per_atom": 12.74, "correction_by_AFQMC_to_the_volume_in_%": 0.3, "bulk_modulus_by_AFQMC_in_GPa": 92}, "structure": {"cell": {"a": 7.821, "c": 4.984}, "sites": [["Ca", "4e", 0.1682, 0.6682, 0.4956], ["Mg", "2a", 0, 0, 0], ["Si", "4e", 0.3591, 0.8591, 0.0689], ["O", "2c", 0, 0.5, 0.8143], ["O", "4e", 0.3582, 0.8582, 0.7477], ["O", "8f", 0.0819, 0.1847, 0.7812]], "relaxed_in": "r²SCAN", "starting_structure": "a calculated one from the Materials Project"}, "notes_on_the_results": {"notes": ["Volume by AFQMC: 12.74 ± 0.14 Å³ per atom, with the atoms at rest, which is 0.3% larger than r²SCAN's 12.70. The difference is no more than the error, so it doesn't settle which volume is the larger.", "Bulk modulus by AFQMC: 92 ± 7 GPa, at that volume. On the same path r²SCAN gives 94 GPa, at its own volume.", "From the smallest volume to the largest, AFQMC's energy changes by −12 meV per atom, and r²SCAN's by −7. Of AFQMC's, Hartree–Fock gives −43, the RPA's correlation 45 and the walk −14.", "Found in the same way, and set against r²SCAN's, the volume with Hartree–Fock alone is about 3% larger, and with the RPA on Hartree–Fock orbitals it is about 1% smaller."], "on_the_method": {"uncertainty_of_the_calculation": {"bulk modulus": "7.0 GPa", "volume": "0.14 Å³ per atom"}}}, "run_times": {"this_calculation": ["Our DFT code, PBEsol ground state (24 atoms, 12 k-points): 11 s on 4 vCPUs (AMD EPYC).", "Our DFT code, r²SCAN relaxation in a fixed cell, 5 runs (24 atoms, 128 k-points): from 17 s (3 steps) to 90 s (7 steps) on 16 vCPUs, summing to 3.8 min.", "Our DFT code, free-projection AFQMC energy with its PBEsol orbitals, 3 runs (24 atoms, 1 k-point, 136 correlated electrons, 442 orbitals): from 65 min (statistical error of 0.6 meV per atom) to 87 min (statistical error of 0.5 meV per atom) on 60 vCPUs (AMD EPYC), summing to 3.7 h."]}}